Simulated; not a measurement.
{"formula": "Zr3Ir2PdAl3", "space_group": "P-62m", "property": "Bader charges", "method": {"name": "r²SCAN, with Bader's analysis of the density", "program": "our DFT code", "known_error": "In our tests on over 100 crystals, our DFT code's and VASP's mean charges of an element differed by 0.01 e in the median, and by about 0.3 e at most, in perchlorates, where our DFT code's match a calculation with all the electrons."}, "notes": ["A Bader charge is not an oxidation state: in a salt it's usually smaller, and in an alloy it also counts how the atoms share the space.", "Our own script averages the atoms' charges, and gives any maximum of the density on a bond between two like atoms of a non-metal or metalloid to those atoms.", "Electrons between the atoms, as in an electride, count as an atom's unless the density has a maximum there.", "The values leave out spin–orbit coupling."], "values": {"mean_charges_e": {"Zr": 1.66, "Ir": -3.04, "Pd": -3.04, "Al": 1.38}, "mean_basin_volumes_Å3": {"Zr": 13.6, "Ir": 29.3, "Pd": 28.8, "Al": 9.4}}, "structure": {"cell": {"a": 7.218, "c": 3.472}, "sites": [["Zr", "3f", 0.4076, 0, 0], ["Ir", "2d", "1/3", "2/3", 0.5], ["Pd", "1a", 0, 0, 0], ["Al", "3g", 0.7398, 0, 0.5]], "relaxed_in": "r²SCAN", "starting_structure": "a calculated one from the Open Quantum Materials Database"}, "ground_state": {"method": "r²SCAN", "program": "our DFT code", "energy_above_hull_meV_per_atom": 10, "magnetic_order": "none"}, "run_times": {"this_property": ["Our DFT code, r²SCAN single point with Bader charges (9 atoms, 686 k-points): 28 s on 4 vCPUs (AMD EPYC)."]}}